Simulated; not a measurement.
{"formula": "Sr2Ni4InAs3", "space_group": "P-4m2", "property": "plasma frequency and Fermi velocity", "method": {"name": "r²SCAN", "program": "Our DFT code and BoltzTraP2 26.3.1", "known_error": "In our tests on 28 metals, its plasma frequencies missed the measured ones by 13% in the median and were mostly too high, most of all in the magnets Fe and FeSn, at 1.7 and 2.6 times the measured."}, "notes": ["BoltzTraP2 interpolated the bands from 720 irreducible k-points. The sums over the Fermi surface are at 300 K, without spin–orbit coupling. The plasma frequency is Drude's, unscreened. All electrons are taken to have one mean free path λ, which isn't calculated. Correlations that make electrons heavier are left out."], "values": {"plasma_frequency_eV": 4.14, "rms_fermi_velocity_1e5_m_per_s": 4.16, "resistivity_times_mean_free_path_1e-16_ohm_m2": 12.5, "lowest_plasma_frequency_eV": 3.4, "highest_plasma_frequency_eV": 4.46, "resistivity_times_mean_free_path_along_best_axis_1e-16_ohm_m2": 10.8, "resistivity_times_mean_free_path_along_worst_axis_1e-16_ohm_m2": 18.6}, "structure": {"cell": {"a": 4.226, "c": 9.999}, "sites": [["Sr", "2g", 0, 0.5, 0.2382], ["Ni", "1a", 0, 0, 0], ["Ni", "1b", 0.5, 0.5, 0], ["Ni", "2g", 0, 0.5, 0.6394], ["In", "1c", 0.5, 0.5, 0.5], ["As", "1d", 0, 0, 0.5], ["As", "2g", 0, 0.5, 0.8789]], "relaxed_in": "r²SCAN", "starting_structure": "a calculated one from the Alexandria database"}, "ground_state": {"method": "r²SCAN", "program": "our DFT code", "energy_above_hull_meV_per_atom": 98, "magnetic_order": "none"}, "repeats": [{"of": "a sum over the Fermi surface", "report": ["Fermi surface at 300 K, on the structure that our DFT code relaxed, by BoltzTraP2 on VASP's bands in r²SCAN without spin–orbit coupling.", "The plasma frequency is 4.46 eV in the ab plane and 3.40 along c, with a root mean square of 4.14. The root-mean-square velocity is 4.16 × 10⁵ m/s. On its own k-mesh and at 300 K, this sum has 0.68 states per eV and atom at the Fermi level.", "With one mean free path for all electrons, the resistivity times that path is 10.8 × 10⁻¹⁶ Ω m² in the ab plane and 18.6 along c, with a harmonic mean of 12.5.", "Each run chooses its own uniform k-mesh, which here has 8,712 points, so part of any difference from another run may be the mesh's."], "run_times": {"this_calculation": ["BoltzTraP2, band interpolation and Boltzmann transport, 4 runs (10 atoms, 7 bands): from 3 s (50 irreducible k-points) to 7 s (720 irreducible k-points) on 4 vCPUs (AMD EPYC), summing to 17 s."]}}], "notes_on_the_results": {"notes": ["The plasma frequency is 4.46 eV in the ab plane and 3.40 along c, with a root mean square of 4.14. On their own k-mesh, these sums have 0.68 states per eV and atom at the Fermi level.", "The resistivity times λ is 10.8 × 10⁻¹⁶ Ω m² in the ab plane and 18.6 along c, with a harmonic mean of 12.5."]}, "run_times": {"this_property": ["Our DFT code, r²SCAN single point with band energies (10 atoms, 256 k-points, bands at 50 k-points): 16 s on 4 vCPUs (AMD EPYC).", "Our DFT code, r²SCAN single point with band energies, 6 runs (10 atoms, 256 k-points): from 24 s (bands at 288 k-points) to 75 s (bands at 320 k-points) on 16 vCPUs (Intel Xeon), summing to 3.6 min.", "BoltzTraP2, band interpolation and Boltzmann transport, 4 runs (10 atoms, 7 bands): from 3 s (50 irreducible k-points) to 6 s (720 irreducible k-points) on 4 vCPUs (AMD EPYC), summing to 15 s.", "Together these used 59 vCPU-minutes."]}}